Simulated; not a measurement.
{"formula": "Ag15AuIn4", "space_group": "P4/mmm", "property": "optical response and colour of a metal", "method": {"name": "r²SCAN", "program": "dft", "known_error": "In our tests on 21 metals, its reflectance near 633 nm missed the measured one by 4 percentage points in the median, but by 19 to 28 in copper, TiN and AuAl₂, and in an earlier test by 38 in VN."}, "notes": ["The spectrum is that of independent particles, without local fields or spin–orbit coupling. The free electrons' damping isn't calculated, but taken as 0.1 eV. The transitions between bands are smeared by 0.1 eV, and their lifetimes, which would smooth peaks and dips, are left out.", "A reflectance is a flat surface's at normal incidence, and the colour is that of its mirror reflection in daylight. They and ε are means over polarisations. The film is free-standing and has that mean ε, and the sunlight is AM1.5G. The sphere is far smaller than the wavelength, and a value for a range is a mean over photon energy.", "r²SCAN puts the filled d bands of Ag too high, so any transitions from them begin too low, in a true metal by some tenths of an eV.", "The lowest plasmon is taken as the first energy at which ε₁ rises through zero with an ε₂ under 2, or under 5 if that zero is sharp."], "structure": {"cell": {"a": 4.174, "c": 20.84}, "sites": [["Ag", "1a", 0, 0, 0], ["Ag", "2e", 0, 0.5, 0.5], ["Ag", "2g", 0, 0, 0.1972], ["Ag", "2g", 0, 0, 0.3988], ["Ag", "4i", 0, 0.5, 0.0965], ["Ag", "4i", 0, 0.5, 0.2976], ["Au", "1c", 0.5, 0.5, 0], ["In", "2h", 0.5, 0.5, 0.1959], ["In", "2h", 0.5, 0.5, 0.3987]], "relaxed_in": "r²SCAN", "starting_structure": "a calculated one from the Alexandria database"}, "values": {"unscreened_plasma_energy_of_free_electrons_eV": 7.61, "least_unscreened_plasma_energy_over_polarisations_eV": 7.06, "polarisation_of_plasmon_and_onset": "across c", "lowest_plasmon_eV": null, "interband_onset_eV": null, "reflectance_percent": {"450 nm": 72, "550 nm": 85, "633 nm": 87, "650 nm": 88}, "permittivity_at_633_nm": {"ε1": -20, "ε2": 6.9}, "interband_ε2": {"0.5 eV": 64, "0.75 eV": 60, "1 eV": 32, "1.25 eV": 15, "1.5 eV": 11, "2 eV": 5.8, "3 eV": 4.4, "5 eV": 3.4}, "plasmonic_quality_−ε1/ε2_at_633_nm": 2.9, "colour_CIELAB": {"L*": 94, "a*": -1, "b*": 9, "C*": 9}, "sunlight_absorbed_by_an_opaque_piece_percent": 14, "daylight_through_a_10_nm_film_percent": 40, "width_of_hyperbolic_range_eV": 0.0, "absorption_of_a_small_sphere_in_water_um2_per_um3": {"400 to 700 nm": 22, "700 to 1350 nm": 1.3}, "mean_interband_ε2_from_800_to_2500_nm": 34}, "ground_state": {"method": "r²SCAN", "program": "dft", "energy_above_hull_meV_per_atom": 27, "magnetic_order": "none"}, "notes_on_the_results": {"notes": ["The free electrons' plasma energy is 7.61 eV (7.9 across c and 7.1 along c). The plasmon is given for light polarised across c, where the crystal conducts best. That polarisation's ε₁ first rises through zero at 7.32 eV, but with an ε₂ of 2.3 that is too damped to count as a plasmon. With such a loss a zero counts only if its width is under a fifth of its energy, and this one's width is more than that energy. That polarisation has no plasmon up to 22 eV.", "For light polarised across c, the ε₂ of the transitions between bands is already over 1 at 0.3 eV, the lowest energy that is looked at, so no onset is given.", "At 633 nm, depending on the polarisation, it reflects 89% across c and 85% along c, a contrast of 4 points.", "The absorption of a small sphere of it in water has no strong, clear peak between 0.5 and 5 eV, but rises to 111 μm² per μm³ by 5 eV. The sphere's plasmon needs ε₁ near −3.5 and a small ε₂."]}, "run_times": {"this_property": ["r²SCAN single point with independent-particle optics (20 atoms, 256 k-points, 128-point k-mesh for the optics, 291 bands, k·p interpolation between the k-points): 1.8 min on 16 vCPUs (Intel Xeon)."]}}